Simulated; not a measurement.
{"material": "A free film of tetragonal (P4₂/nmc) HfO2 with (100) faces, 8 layers of cations thick, at its crystal's own lattice, with 1 × (O replaced by 2 F) on each face of the cell", "series": ["A free film of tetragonal (P4₂/nmc) HfO2 with (100) faces, 8 layers of cations thick, at its crystal's own lattice, with both faces ended alike. What changes is the ending.", "A free film of HfO2 with faces that come from the fluorite cube's {110}, 8 layers of cations thick, at its crystal's own lattice, with 1 × (O replaced by 2 F) on each face of the cell. What changes is the phase and its face.", "A free film of a compound in the phase tetragonal (P4₂/nmc) with (100) faces, 8 layers of cations thick, at its crystal's own lattice, with 1 × (O replaced by 2 F) on each face of the cell. What changes is the compound.", "A free film of tetragonal (P4₂/nmc) HfO2 with (100) faces, 8 layers of cations thick, at its crystal's own lattice, with n × (O replaced by 2 F) on each face of the cell. What changes is the number n."], "method": "Plane-wave PAW DFT in VASP 6.6.1, with static nuclei and a 600 eV cutoff, on a neutral periodic film of Hf16O30F4 with 14 Å of vacuum and a dipole correction. It was cut from the crystal's r²SCAN+rVV10 structure (indexed on a cell of 3.565, 3.565 and 5.157 Å at 90.0°, 90.0° and 90.0°), with a face of 5.157 × 7.131 Å at 90.0°. Energies are on a 2×1 k-mesh that is shifted off Γ. Levels are on a 2×2 one with Γ, which can miss a band's edge, and so are HSE06's energies, as differences from r²SCAN+rVV10's. One-shot HSE06 is HSE06's energy and levels on r²SCAN+rVV10's orbitals, without self-consistency. There is no vibrational energy, substrate or electrode. The learned potential PET-MAD, with an electrostatic term of ours, relaxed 429 arrangements of a face on 1 cut of the crystal, with the inside held, and then 53 whole films. It also relaxed 5 starts made from the forms that like films take at another thickness or strain, in a smaller cell or in a like compound. This film comes from such a start. With steps from PET-MAD, r²SCAN+rVV10 relaxed 5 structures, and this is the lowest that keeps the phase. The others ended -0.03, -0.05, +0.25 and -0.67 eV from it. One that only DFT keeps may have little or no barrier against leaving its phase. No larger cell was searched, and no other phase unless this film or a like one fell into it. Every atom was free, with no symmetry. The other functionals' values are single points on that structure and on its crystal's. By our own marks, a film keeps its phase if at most a twentieth of its middle layers' bonds break, as few are new, and as vectors they lie within 0.3 Å of the crystal's on average, and keep 40% of the differences between their lengths. A bond that moves by over 1.2 Å counts as broken.", "known_errors": ["We have no measured energy for this sort of ending.", "The crystals' ionisation energies in HSE06, one-shot or self-consistent, against 9 from photoemission on oxides and GaN: 7% off on average (our mark is 10%), and 3 are too large in size; the changes between them are 71% off (mark 50%), and 24 of 27 go the right way. This missed our marks.", "A search with twice the effort, from another seed, found a lower form, by over 0.02 J/m², in 3 of 34 films with an ending or moved ions that keep their phase. The largest gain was 0.09 J/m², or 8% of their mean surface energy.", "The records give the forms so found, but a film with no such start may have missed as much.", "In PBEsol, Quantum ESPRESSO's energies for each area differ from VASP's by 1.1% on average, in 82 of our bare films.", "On average over the 348 of our bare HfO2 films that had both, one-shot HSE06 differs from self-consistent HSE06 by 0.3% in the energy for each area, +0.05 eV (+0.6%) in the ionisation energy and +0.13 eV (+2.5%) in the gap.", "Another code, our DFT code, with its own PAW files, puts the polar, antipolar and tetragonal crystals' r²SCAN+rVV10 energies over the monoclinic's within 2.1 meV per cation of VASP's, and within 3.5%."], "doubts": ["Some of these results are doubtful; see the notes after them."], "thickness_at_the_crystal's_density_nm": 1.43, "r²SCAN+rVV10_phase": "Of the 96 bonds that its middle has as cut, it has broken 2, and it has made 0 new. As vectors they lie 0.20 Å from the crystal's, and have 92% of the differences between their lengths. The coordination there is 6.7. So it keeps its phase. It is only metastable, as another film that was found lies 0.67 eV a cell (42 meV per cation) lower in r²SCAN+rVV10, at the same lattice. Of the 96 bonds that that one's middle has as cut, it has broken 10, and it has made 0 new. As vectors they lie 0.63 Å from the crystal's, and have 0% of the differences between their lengths. The coordination there is 6.3. So it has left its phase, as it was cut. Of the compound's crystals that we calculated, each turned and strained to fit, the nearest to its middle is monoclinic (P2₁/c), with the atoms a root-mean-square 0.29 Å off, and the next is tetragonal (P4₂/nmc), at 0.34 Å. That is no close fit.", "energies": {"about": "The film's energy over that of its crystal and the gases, for the area of its two faces, so it's their mean. The cell takes up 4 HF and gives off 2 H2O, as free molecules at 0 K.", "surface_energy_J_per_m2": {"r²SCAN+rVV10": 0.567, "r²SCAN": 0.328, "PBEsol": 0.326, "LDA": 0.462, "one-shot HSE06": 0.255, "HSE06": 0.252, "spread_as_percent_of_the_main_value": 56}, "the_compound's_usual_phase": "monoclinic (P2₁/c)", "the_film's_energy_over_that_phase's_crystal_and_the_gases_meV_per_cation": {"r²SCAN+rVV10": 290.4, "r²SCAN": 241.6, "PBEsol": 228.3, "LDA": 247.0, "one-shot HSE06": 228.7, "HSE06": 227.0}, "its_own_crystal's_part_of_that_meV_per_cation": {"r²SCAN+rVV10": 127.8, "r²SCAN": 147.5, "PBEsol": 134.8, "LDA": 114.6, "one-shot HSE06": 155.5, "HSE06": 154.7}, "coverage": "2.72 × (O replaced by 2 F) per nm²", "energy_of_the_change_from_the_bare_film_eV": {"for": "each (O replaced by 2 F)", "r²SCAN+rVV10": -2.467, "r²SCAN": -2.335, "PBEsol": -2.075, "LDA": -2.365, "one-shot HSE06": -2.114, "HSE06": -2.104, "methods_agree_on_the_sign": "yes"}}, "r²SCAN+rVV10_stress": {"about": "The film's stress beyond its crystal's, as the mean of its two faces. It's positive where a face would shrink, and x is along the cell's first axis.", "surface_stress_N_per_m": {"xx": -0.4, "yy": 2.2, "xy": -0.91}}, "levels_eV": {"the_top's_vacuum_over_the_bottom's": {"r²SCAN+rVV10": 0.0, "r²SCAN": 0.0, "PBEsol": 0.0, "LDA": 0.0, "HSE06": 0.0}, "about_the_edges": "Against the vacuum beside each face. The film's own edges are its last filled and first empty levels, wherever in the film they lie. The crystal's edges are those of the bulk, placed by the mean potential at the middle layers' cations, so they leave out surface states and confinement.", "the_film's_own_edges": {"r²SCAN+rVV10": {"top": {"ionisation_energy": 8.26, "electron_affinity": 3.38}, "bottom": {"ionisation_energy": 8.26, "electron_affinity": 3.38}, "gap": 4.88}, "one-shot HSE06": {"top": {"ionisation_energy": 9.01, "electron_affinity": 2.92}, "bottom": {"ionisation_energy": 9.01, "electron_affinity": 2.92}, "gap": 6.1}, "HSE06": {"top": {"ionisation_energy": 9.05, "electron_affinity": 3.06}, "bottom": {"ionisation_energy": 9.05, "electron_affinity": 3.06}, "gap": 5.99}}, "the_crystal's_edges": {"r²SCAN+rVV10": {"top": {"ionisation_energy": 8.38, "electron_affinity": 3.21}, "bottom": {"ionisation_energy": 8.38, "electron_affinity": 3.21}, "gap": 5.17}, "one-shot HSE06": {"top": {"ionisation_energy": 9.09, "electron_affinity": 2.75}, "bottom": {"ionisation_energy": 9.09, "electron_affinity": 2.75}, "gap": 6.34}, "HSE06": {"top": {"ionisation_energy": 9.15, "electron_affinity": 2.91}, "bottom": {"ionisation_energy": 9.15, "electron_affinity": 2.91}, "gap": 6.24}}}, "r²SCAN+rVV10_structure": {"about": "Coordinations are Hoppe's effective ones, with their weighted bond lengths. An anion's charge is Bader's, with its hydrogens'. A face's anions are those down to 1.2 Å under its outer layer of cations.", "space_group_within_0.05_A": "P-1", "its_cut_leaves_two_like_faces": true, "the_crystal": {"coordination": 6.8, "bond_A": 2.143, "bader_charge_e": 2.67, "anions": ["8 O on 4 cations at 2.21 Å, -1.34 e"]}, "layers_of_cations_from_the_top": {"coordination": [5.7, 7.0, 6.6, 6.8, 6.8, 6.6, 7.0, 5.7], "bond_A": [2.068, 2.148, 2.137, 2.146, 2.146, 2.137, 2.148, 2.068], "bader_charge_e": [2.65, 2.68, 2.67, 2.67, 2.67, 2.67, 2.68, 2.65]}, "spacings_between_them_A": [1.475, 1.999, 1.667, 1.887, 1.667, 1.999, 1.475], "their_changes_from_the_crystal's_percent": [-17.3, 12.1, -6.5, 5.9, -6.5, 12.1, -17.3], "each_face's_anions_and_any_foreign_ones_inside": {"top": ["1 F on 1 cation at 1.91 Å, -0.69 e", "1 F on 2 cations at 2.20 Å, -0.78 e", "3 O on 3 cations at 2.09 Å, -1.29 e"], "bottom": ["1 F on 1 cation at 1.91 Å, -0.69 e", "1 F on 2 cations at 2.20 Å, -0.78 e", "3 O on 3 cations at 2.09 Å, -1.29 e"]}, "cell_A": [[5.157, 0.0, 0.0], [0.0, 7.131, 0.0], [0.0, 0.0, 30.1]], "fractional_positions": {"F": "0.9976 0.7190 0.7674; 0.7256 0.4272 0.7103; 0.7737 0.8224 0.2897; 0.5013 0.5306 0.2326", "O": "0.2958 0.0149 0.7111; 0.8155 0.0130 0.7076; 0.2278 0.5057 0.7008; 0.8118 0.7257 0.6550; 0.3191 0.7713 0.6468; 0.3306 0.2379 0.6460; 0.8255 0.2510 0.6441; 0.2216 0.5018 0.5934; 0.6969 0.9753 0.5920; 0.7185 0.5103 0.5882; 0.1887 0.0033 0.5814; 0.2966 0.7417 0.5316; 0.7977 0.2431 0.5300; 0.7970 0.7550 0.5288; 0.3017 0.2587 0.5282; 0.1978 0.9911 0.4718; 0.7026 0.4947 0.4712; 0.7019 0.0066 0.4700; 0.2029 0.5080 0.4684; 0.3107 0.2465 0.4186; 0.7811 0.7394 0.4118; 0.8024 0.2742 0.4080; 0.2779 0.7480 0.4066; 0.6740 0.9986 0.3559; 0.1689 0.0118 0.3540; 0.1802 0.4785 0.3532; 0.6875 0.5240 0.3450; 0.2716 0.7441 0.2992; 0.6839 0.2368 0.2924; 0.2036 0.2348 0.2890", "Hf": "0.0693 0.7800 0.7069; 0.0602 0.2467 0.6974; 0.5633 0.0014 0.6571; 0.5127 0.5080 0.6492; 0.0047 0.7522 0.5888; 0.0195 0.2561 0.5847; 0.4994 0.9970 0.5325; 0.5096 0.5023 0.5302; 0.9900 0.7475 0.4698; 0.0001 0.2527 0.4675; 0.4801 0.9938 0.4153; 0.4948 0.4976 0.4112; 0.9866 0.7418 0.3508; 0.9361 0.2483 0.3429; 0.4392 0.0030 0.3026; 0.4300 0.4697 0.2931"}}, "notes_on_the_results": {"doubts": ["Any faces with which it leaves its phase are passed over, so its faces needn't be those that it has at other thicknesses.", "No barrier towards the lower film was calculated, so this one may only rest on a shoulder on the way there.", "The bare film leaves this phase, so the energy of the change from it includes that, and is only rough. "]}, "run_times": ["a crystal's r²SCAN+rVV10 relaxation in VASP, with steps from PET-MAD, 6 runs (12 atoms): 264 to 519 s each on 8 vCPUs (AMD EPYC).", "a search of the faces with the learned potential PET-MAD, 5 runs (48 to 50 atoms): 194 to 568 s each on 16 vCPUs (AMD EPYC, Intel Xeon).", "a film's r²SCAN+rVV10 relaxation in VASP, with steps from PET-MAD, 13 runs (48 to 50 atoms): 524 to 2,227 s each on 16 vCPUs (AMD EPYC, Intel Xeon).", "relaxations with the learned potential PET-MAD, 4 runs (48 to 50 atoms): 50 to 108 s each on 8 vCPUs (AMD EPYC, Intel Xeon).", "a film's single points in VASP, in r²SCAN+rVV10, r²SCAN, PBEsol and the LDA, with Bader's charges by critic2, 2 runs (48 to 50 atoms): 537 to 603 s each on 16 vCPUs (AMD EPYC, Intel Xeon).", "a film's one-shot HSE06 single point in VASP, after one in r²SCAN+rVV10, 2 runs (48 to 50 atoms): 631 to 904 s each on 16 vCPUs (AMD EPYC).", "a film's HSE06 single point in VASP, after one in r²SCAN+rVV10, 2 runs (48 to 50 atoms): 2,950 to 3,224 s each on 32 vCPUs (AMD EPYC).", "a crystal's single points in VASP, in r²SCAN+rVV10, r²SCAN, PBEsol and the LDA, with Bader's charges by critic2, 2 runs (12 atoms): 150 to 288 s each on 8 vCPUs (AMD EPYC).", "a crystal's one-shot HSE06 single point in VASP, after one in r²SCAN+rVV10, 3 runs (12 atoms): 135 to 212 s each on 8 vCPUs (AMD EPYC).", "a crystal's HSE06 single point in VASP, after one in r²SCAN+rVV10, 3 runs (12 atoms): 583 to 969 s each on 32 vCPUs (AMD EPYC).", "a crystal's r²SCAN+rVV10 relaxation in VASP, with steps from PET-MAD, 3 runs (12 to 24 atoms): 415 to 482 s each on 16 vCPUs (AMD EPYC).", "a crystal's single points in VASP, in r²SCAN+rVV10, r²SCAN, PBEsol and the LDA, with Bader's charges by critic2 (12 atoms): 176 s on 16 vCPUs (AMD EPYC).", "a molecule's r²SCAN+rVV10 relaxation in VASP, and its single points in the other functionals, 2 runs (2 to 3 atoms): 457 to 496 s each on 16 vCPUs (AMD EPYC)."]}